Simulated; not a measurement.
{"formula": "MnPd6In", "space_group": "P4/mmm", "property": "surface energy and work function", "of": {"face": "(1 1 2)", "termination": "MnPd6In, with MnPd6In at 2.28 Å beneath it as cut"}, "method": {"name": "r²SCAN on a slab", "program": "dft", "known_error": "In our r²SCAN tests on four faces of Fe and Ni, work functions were 0.25 to 1.0 eV too low, and Fe's mean surface energy matched measurement; other magnets' are untested."}, "notes": ["The slab was started in the crystal's magnetic order, and no other was tried at the face.", "The surface stress is rough: in our test on one face of a metal, it went from 0.8 to 1.9 N/m with the mesh and the thickness.", "The moments are sizes, for each element's outermost atoms, however deep those lie. Each is within a sphere whose radius is about 0.4 of its atom's shortest bond, so a change in that bond at the face changes the value by that alone.", "The slab is bare and stoichiometric. A learned potential (PET-OMat) chose its cut and starting positions, from which r²SCAN relaxed it. A reconstruction may have been missed, and no other thickness was tried.", "The remaining notes are on the crystal's structure and ground state.", "r²SCAN can give a metal moments that are too large, or that the real one lacks, and can choose the wrong order."], "caution": "The crystal's structure or ground state is in some doubt; see the notes after the results.", "values": {"surface_energy_J_per_m2": 1.37, "work_function_eV": 4.73, "tensile_surface_stress_averaged_over_directions_N_per_m": 1.8, "outer_atoms_move_out_from_slab_middle_A": {"Pd": -0.03, "Mn": -0.12, "In": 0.08}, "moment_within_spheres_of_topmost_atoms_μB": {"Mn": 4.26}, "their_moment_within_spheres_in_the_crystal_μB": {"Mn": 4.14}}, "structure": {"cell": {"a": 3.95, "c": 7.89}, "sites": [["Mn", "1a", 0, 0, 0], ["Pd", "1c", 0.5, 0.5, 0], ["Pd", "1d", 0.5, 0.5, 0.5], ["Pd", "4i", 0, 0.5, 0.2429], ["In", "1b", 0, 0, 0.5]], "relaxed_in": "r²SCAN", "starting_structure": "a calculated one, made by putting other elements into a structure from the Materials Project or the Crystallography Open Database and relaxing it with the learned potential PET-OMat", "slab": {"atoms": 40, "thickness_A": 11.4, "surface_cell": {"a": 5.59, "b": 9.67, "gamma": 90.0}}}, "ground_state": {"method": "r²SCAN", "program": "dft", "energy_above_hull_meV_per_atom": 20, "magnetic_order": "ferromagnetic"}, "notes_on_the_results": {"notes": ["The cut breaks 22.2 Pd–Pd (2.75 to 2.83 Å), 11.1 Mn–Pd (2.75 to 2.79 Å) and 11.1 Pd–In (2.79 to 2.83 Å) bonds per nm², for the two new faces together.", "The remaining notes are on the crystal's structure and ground state.", "Another structure of this formula, one from OQMD in space group I4mm, lies 8 meV per atom below the crystal."]}, "run_times": {"this_property": ["The learned potential PET-OMat, first guess at the structure, which DFT may not use (8 atoms): 11 s on 4 vCPUs (AMD EPYC).", "The learned potential PET-OMat, screening and relaxations of candidate slabs, 3 runs (at most 96 atoms): from 16 s (1 face) to 91 s (13 faces) on 16 vCPUs (Intel Xeon), summing to 2.4 min.", "r²SCAN relaxation in a fixed cell, 3 runs (spin-polarised, cell with vacuum): from 30 s (16 atoms, 100 k-points, 6 steps) to 1.8 min (40 atoms, 28 k-points, 4 steps) on 16 vCPUs (Intel Xeon), summing to 3.6 min.", "r²SCAN single point, 6 runs (spin-polarised): from 21 s (8 atoms, 1,764 k-points) to 10 min (40 atoms, 60 k-points, cell with vacuum) on 16 vCPUs (Intel Xeon), summing to 16 min.", "Together these used 5.8 vCPU-hours.", "These runs were for 3 cuts of its faces together."]}}